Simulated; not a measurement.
{"formula": "CsCd(NO2)3", "space_group": "R3", "property": "lattice thermal conductivity", "of": {"temperature_K": 300}, "method": {"name": "the phonons' Boltzmann equation with three-phonon, four-phonon and isotope scattering, and wave-like tunnelling between branches, on forces from r²SCAN", "program": "The DFT code, phono3py 4.13 and FourPhonon 1.3, with our own scripts for the force constants", "known_error": "In our tests near 300 K, some in PBEsol, crystals that were too anharmonic for this method or had imaginary modes came out at 0.3 to 4 times the measured value."}, "notes": ["An element's sites are numbered in the order in which the structure lists them.", "Wavevectors q are in the reciprocal axes of the conventional cell.", "The remaining notes are on the crystal's structure and ground state.", "The gap in r²SCAN is typically 20 to 30% too narrow, by our tests."], "caution": "Some of these results are doubtful; see the notes after them.", "values": {"conductivity_W_per_m_K": null}, "structure": {"cell": {"a": 7.731, "c": 9.396}, "sites": [["Cs", "3a", 0, 0, 0], ["Cd", "3a", 0, 0, 0.4632], ["N", "9b", 0.1776, 0.3869, 0.3056], ["O", "9b", 0.0098, 0.2348, 0.2854], ["O", "9b", 0.1042, 0.7253, 0.4077]], "relaxed_in": "r²SCAN", "starting_structure": "a measured one from the Crystallography Open Database"}, "ground_state": {"method": "r²SCAN", "program": "dft", "energy_above_hull_meV_per_atom": 101, "magnetic_order": "none"}, "notes_on_the_results": {"notes": ["The conductivity isn't settled, since the calculation gives its phonons a mean width of 38.2% of their frequencies, counting none as over 100%, which is too wide for the method, whose limit is 8%. That width may be the method's error, since the crystal has stiff bonds, with phonons up to 1397 cm⁻¹, and where such bonds swing, as in a molecular ion, this method can overstate four-phonon scattering. Without four-phonon scattering, whose calculated rates are unsure once they are so high, the mean width would be 5.9%. The fitted force constants give no imaginary phonon.", "The solution itself came to 0.75 W/(m K), as a mean over directions. That and the figures below may be far off, and count as no values. In our tests, crystals that were too anharmonic mostly came out at 0.4 to 0.9 times their measured conductivities, but CuI at 4 times. The force constants were fitted to the forces in 128 randomly displaced supercells, with Born charges found by perturbation theory with r²SCAN.", "By direction, the solution came to 0.72 W/(m K) in the plane of a and b, and 0.81 along c.", "The heat capacity is 2.02 MJ/(m³ K). In displacements as large as classical thermal motion's, the cubic forces are 15% of the harmonic ones. The strongest bonds set that figure, which says little of a loosely held atom. Over all the modes, most of which carry little heat, the phonons' widths are on average 38.2% of their frequencies, and would be 5.9% without four-phonon scattering. Four-phonon collisions make 49% of the scattering of those that carry the heat.", "Half of the heat is carried by phonons below 33 cm⁻¹, and nine tenths below 72, in a spectrum that reaches 1397 and whose widest gap runs from 408 to 856. Half is carried by free paths of over 4.8 nm, in modes that hold 0.61% of the heat capacity. Half is carried by phonons that are faster than 1.8 km/s, and half by those that live longer than 2.2 ps. These medians follow whichever modes still carry the heat, so more scattering can raise them.", "By frequency, 24% of the heat is carried below 20 cm⁻¹, and from there, in steps of 10 cm⁻¹, the shares are 22, 16, 15, 7, 4, 5, 1 and 1%, with 5% above 100. By branch, counted from the lowest at each wavevector, the first 6 carry 28, 27, 29, 7, 3 and 1%, and the other 27 together 5%.", "These are the 8 modes with the largest shares of the heat on this mesh of 735 wavevectors, each with its number of equivalent wavevectors, its frequency, speed and lifetime, and their joint share: branch 3 at q = (1/7, 0, 0), ×6, 25 cm⁻¹, 3.4 km/s, 6.0 ps, 8.8%; branch 3 at q = (0, 0, 1/5), ×2, 25 cm⁻¹, 3.5 km/s, 7.8 ps, 4.5%; branch 2 at q = (1/7, 0, 0), ×6, 15 cm⁻¹, 2.2 km/s, 7.2 ps, 4.2%; branch 2 at q = (1/7, 0, 1/5), ×6, 19 cm⁻¹, 1.8 km/s, 11 ps, 4.1%; branch 1 at q = (1/7, 0, 0), ×6, 12 cm⁻¹, 1.8 km/s, 9.8 ps, 3.9%; branch 3 at q = (0, 1/7, 1/5), ×6, 36 cm⁻¹, 3.4 km/s, 3.0 ps, 3.8%; branch 1 at q = (0, 1/7, 1/5), ×6, 18 cm⁻¹, 1.8 km/s, 7.3 ps, 2.7%; branch 3 at q = (1/7, 0, 1/5), ×6, 37 cm⁻¹, 3.3 km/s, 2.1 ps, 2.6%. The modes nearest Γ also stand for the longer waves that the mesh misses, so their shares, and those of the lowest frequencies, depend on the mesh. The four-phonon rates are sampled at random, so the lifetime and share of a mode that is scattered mostly that way can be far off.", "It would be 47% higher without four-phonon scattering, the same with one isotope of each element, and the same by relaxation times. Tunnelling between modes gives 61% of it, or 0.46 W/(m K), which is left out of the shares of the heat above. Our own correction for the longest sound waves, which phono3py's mesh samples poorly, gives 7% of the conductivity. In grains of 100 nm, whose walls scatter every phonon, it is 0.72 W/(m K), or 96% as much. That includes 0.46 W/(m K) of tunnelling, which was calculated again with the walls' scattering added to the modes' widths. Of the heat in those grains, tunnelling aside, half is carried below 36 cm⁻¹ and nine tenths below 75, and the lowest three branches carry 82%. With tunnelling, the conductivity within such a grain is 0.70 W/(m K) along a, 0.70 along b and 0.78 along c. Tunnelling isn't calculated again for the mean values without four-phonon scattering and with one isotope of each element, but is held at 0.46 W/(m K).", "By the fitted force constants, the lowest optical mode at Γ is 65 cm⁻¹, moving the atoms mostly perpendicular to c, with 41% of its kinetic energy on Cs, 41% on Cd and 15% on O (11% on O1); and the lowest mode of the waves that double the cell, at q = (1/2, 0, 1/2), is 44 cm⁻¹, moving the atoms mostly perpendicular to c, with 48% of its kinetic energy on Cd, 27% on Cs and 19% on O (12% on O1). A mode can be low because its atoms are heavy, so these shares needn't show which atom is held most loosely.", "At 300 K its phonons are strongly damped. Heat then also shifts their frequencies, which is left out, and can change the value by a third or more. The widths and the four-phonon share may be too high, and the conductivity too low, since the crystal has stiff bonds, with phonons up to 1397 cm⁻¹, and where such bonds swing, as in a molecular ion, this method can overstate four-phonon scattering.", "A separate calculation of its harmonic spectrum, by frozen waves, found no imaginary mode at its own wavevectors.", "The remaining notes are on the crystal's structure and ground state.", "Learned potentials relaxed some other structures of this formula and put them higher, and DFT didn't calculate them, so one may still be lower."]}, "run_times": {"this_property": ["Drawing of randomly displaced supercells: 2 s on 4 vCPUs (AMD EPYC).", "r²SCAN single point, 102 runs: from 10 s (33 atoms, 6 k-points) to 24 s (44 atoms, 9 k-points) on 4 vCPUs (AMD EPYC), summing to 27 min.", "r²SCAN single point, 30 runs: from 6 s (33 atoms, 18 k-points) to 13 s (55 atoms, 12 k-points) on 16 vCPUs (AMD EPYC), summing to 3.6 min.", "r²SCAN DFPT permittivity and Born charges with their ground state (11 atoms, 108 k-points, further k-points of its own for the field's response): 8 s on 16 vCPUs (AMD EPYC).", "phono3py and FourPhonon, phonon Boltzmann transport with three-phonon scattering and randomly sampled four-phonon processes, after a fit of force constants to given forces (11 atoms, 735 three-phonon q-points): 3.7 min on 16 vCPUs (AMD EPYC).", "Together these used 3.8 vCPU-hours."]}}